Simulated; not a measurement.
{"material": "CsCu4Se3", "space_group": "P4/mmm (123)", "method": "Plane-wave PAW DFT in our DFT code, on a perfect, fully ordered crystal, which may really be disordered, or stable only at another pressure or temperature. The main method, r²SCAN, relaxed it at 0 K within its space group, and searched its primitive cell for a lower electronic or magnetic state. Its Fermi surface is in r²SCAN, PBEsol, LAK (the meta-GGA of Lebeda, Aschebrock and Kümmel), HSE06 and r²SCAN with spin–orbit coupling, all from that structure and any moments, with no further search. Spin–orbit coupling is left out unless it's named. The interpolated bands were cut into sheets at a row of energies, for a thermal mean at 295 K, and Chambers's formula was summed over the electrons' semiclassical orbits on them, without magnetic breakdown. Except in any section on phonons, the scattering isn't calculated. Every state is assumed to have either the same mean free path λ or the same relaxation time, whose size then cancels from the weak-field Hall coefficient.", "definitions": "The Hall tensor R is that of E = (R B) × J, and is negative for electrons. Its mean is a third of its trace. The Hall density is 1/|eR|, from that mean, and counts the carriers only for a single round pocket. ρλ is the resistivity times an equal path, and its mean is that of the mean conductivity. The Hall mobility is the size of the mean R over the mean resistivity, so in an anisotropic metal it mixes directions. It's left out where the anisotropy is extreme, or puts it above the mobility for every choice of axes. The ballistic conductance is per area of the named plane. x lies along a, y in the plane of a and b, and z at right angles to both.", "tests": "Our tests, as shares of a Hall tensor's largest component (or of 0.5e-10 m³/C, if that is more), for assumed scattering: in the main method, finer meshes and sheets moved about 4,000 metals' tensors at 0 K by a median 0.3%, about one in 100 by over 10%, and the worst by 56%. Our own sum over the triangles stands in for the orbits where the usual sheets failed, where ρλ differs over tenfold between directions, or where the tensors at 0 and 295 K lie very far apart. In PBEsol, VASP with BoltzTraP2 repeated 131 cells of up to 8 atoms within a median 2.5% for equal paths and 5% for equal times, though a tenth were over about 20% off, and the worst 73%. The finer settings moved the mean transverse magnetoresistance at 100 T nm by a median 0.3% of itself and up to 20%, where it's over 0.001%. HSE06's k-mesh is twice as coarse as the others', and neither it nor the phonons' meshes were tested.", "lab_check": "Our Hall coefficients missed their lab check, which was fixed beforehand for equal paths. In 15 nonmagnetic compounds at room temperature, two of them silicides and none an aluminide, the main method's differed from the measured ones by a median 59%, with one sign wrong, and 5 of 14 elements' signs were wrong too. For equal times the compounds' differed by 57%, with no sign wrong. With the phonons' own scattering they differed by 39%, with no sign wrong, in the 14 that gave a value. Most of the measurements are of films or were read off figures, and three doubtful ones were left out. Other studies of three of our worst misses, which we looked for only afterwards, differ from those used by up to tenfold and lie nearer to ours, so these figures may overstate our errors up to twofold.", "series": ["Crystals in P4/mmm with 4 Cu, 1+2 Se and 1 X in the primitive cell: Hall coefficients"], "doubts": ["Some of these results are doubtful; see the notes after them."], "with_the_phonons'_scattering": "Its phonons weren't calculated, so its stability is unchecked too.", "Hall_coefficient_at_295_K_for_assumed_scattering_1e-10_m3_C": {"r²SCAN": {"equal_mean_free_paths": {"field along a": 11.0, "field along c": 8.28, "mean": 10.1}, "equal_relaxation_times": {"field along a": 6.7, "field along c": 4.68, "mean": 6.03}}, "PBEsol": {"equal_mean_free_paths": {"field along a": 13.7, "field along c": 8.12, "mean": 11.8}, "equal_relaxation_times": {"field along a": 8.64, "field along c": 3.66, "mean": 6.98}}, "LAK": {"equal_mean_free_paths": {"field along a": 11.7, "field along c": 8.48, "mean": 10.6}, "equal_relaxation_times": {"field along a": 6.88, "field along c": 5.49, "mean": 6.41}}, "HSE06": {"equal_mean_free_paths": {"field along a": 9.96, "field along c": 8.56, "mean": 9.5}, "equal_relaxation_times": {"field along a": 5.09, "field along c": 5.28, "mean": 5.16}}, "r²SCAN with spin–orbit coupling": {"equal_mean_free_paths": {"field along a": 11.0, "field along c": 8.48, "mean": 10.2}, "equal_relaxation_times": {"field along a": 7.53, "field along c": 5.02, "mean": 6.7}}}, "its_mean_for_equal_paths": {"sign": "All 5 methods with a value have it positive, though they share that assumption.", "range_across_methods_1e-10_m3_C": 2.3, "as_percent_of_their_mean_size": 22.0}, "from_that_mean": {"r²SCAN": {"sign": "as of holes", "Hall_density_1e22_per_cm3": 0.618, "Hall_density_per_atom": 0.131, "Hall_mobility_for_each_nm_of_path_cm2_V_s": 3.05}, "PBEsol": {"sign": "as of holes", "Hall_density_1e22_per_cm3": 0.528, "Hall_density_per_atom": 0.111, "Hall_mobility_for_each_nm_of_path_cm2_V_s": 3.55}, "LAK": {"sign": "as of holes", "Hall_density_1e22_per_cm3": 0.587, "Hall_density_per_atom": 0.124, "Hall_mobility_for_each_nm_of_path_cm2_V_s": 3.2}, "HSE06": {"sign": "as of holes", "Hall_density_1e22_per_cm3": 0.657, "Hall_density_per_atom": 0.139, "Hall_mobility_for_each_nm_of_path_cm2_V_s": 2.87}, "r²SCAN with spin–orbit coupling": {"sign": "as of holes", "Hall_density_1e22_per_cm3": 0.613, "Hall_density_per_atom": 0.129, "Hall_mobility_for_each_nm_of_path_cm2_V_s": 3.01}}, "by_band_in_r²SCAN_for_equal_paths": {"about": "The bands near the Fermi level, upwards in energy, but for those with next to no part. Two that a screw axis sticks together on a face of the zone count as one.", "bands": [{"percent_of_the_conductivity": 19.6, "part_of_the_mean_Hall_coefficient_1e-10_m3_C": 6.49}, {"percent_of_the_conductivity": 32.1, "part_of_the_mean_Hall_coefficient_1e-10_m3_C": 2.4}, {"percent_of_the_conductivity": 48.2, "part_of_the_mean_Hall_coefficient_1e-10_m3_C": 1.2}]}, "magnetoresistance": {"about": "The rise of the resistivity in a field, in % and to no finer than 0.001, for equal paths. It depends only on the field times the path. A mean is over fields and currents along x, y and z. These values have no lab check.", "transverse_mean": {"r²SCAN": {"100 T nm": 1.0, "1000 T nm": 33.0}, "PBEsol": {"100 T nm": 1.2, "1000 T nm": 39.0}, "LAK": {"100 T nm": 0.96, "1000 T nm": 29.0}, "HSE06": {"100 T nm": 0.93, "1000 T nm": 29.0}, "r²SCAN with spin–orbit coupling": {"100 T nm": 0.78, "1000 T nm": 31.0}}, "longitudinal_mean": {"r²SCAN": {"100 T nm": 0.24, "1000 T nm": 3.5}, "PBEsol": {"100 T nm": 0.39, "1000 T nm": 5.5}, "LAK": {"100 T nm": 0.2, "1000 T nm": 2.9}, "HSE06": {"100 T nm": 0.23, "1000 T nm": 3.0}, "r²SCAN with spin–orbit coupling": {"100 T nm": 0.17, "1000 T nm": 2.9}}, "in_r²SCAN_at_100_T_nm": {"field along x": {"current along x": 0.082, "current along y": 0.19, "current along z": 1.9}, "field along y": {"current along x": 0.19, "current along y": 0.082, "current along z": 1.9}, "field along z": {"current along x": 1.1, "current along y": 1.1, "current along z": 0.56}}}, "Fermi_surface": {"r²SCAN": {"rho_lambda_1e-16_ohm_m2": {"along a": 24.0, "along c": 135.0, "mean": 33.1}, "mean_speed_1e5_m_s": 3.0, "ballistic_conductance_1e15_S_m2": {"(001)": 0.0766, "(100)": 0.275, "(110)": 0.266, "(101)": 0.262, "(111)": 0.259}}, "PBEsol": {"rho_lambda_1e-16_ohm_m2": {"along a": 24.2, "along c": 138.0, "mean": 33.3}, "mean_speed_1e5_m_s": 3.09, "ballistic_conductance_1e15_S_m2": {"(001)": 0.0775, "(100)": 0.275, "(110)": 0.264, "(101)": 0.261, "(111)": 0.258}}, "LAK": {"rho_lambda_1e-16_ohm_m2": {"along a": 24.2, "along c": 133.0, "mean": 33.3}, "mean_speed_1e5_m_s": 2.94, "ballistic_conductance_1e15_S_m2": {"(001)": 0.0766, "(100)": 0.273, "(110)": 0.263, "(101)": 0.261, "(111)": 0.257}}, "HSE06": {"rho_lambda_1e-16_ohm_m2": {"along a": 23.9, "along c": 142.0, "mean": 33.1}, "mean_speed_1e5_m_s": 3.91, "ballistic_conductance_1e15_S_m2": {"(001)": 0.072, "(100)": 0.274, "(110)": 0.269, "(101)": 0.261, "(111)": 0.262}}, "r²SCAN with spin–orbit coupling": {"rho_lambda_1e-16_ohm_m2": {"along a": 24.4, "along c": 148.0, "mean": 33.8}, "mean_speed_1e5_m_s": 2.93, "ballistic_conductance_1e15_S_m2": {"(001)": 0.0709, "(100)": 0.273, "(110)": 0.258, "(101)": 0.26, "(111)": 0.252}}}, "at_0_K": {"Hall_coefficient_1e-10_m3_C": {"r²SCAN": {"equal_mean_free_paths": {"field along a": 13.9, "field along c": 8.32, "mean": 12.0}, "equal_relaxation_times": {"field along a": 5.77, "field along c": 3.41, "mean": 4.98}}}, "largest_change_of_a_component_with_finer_meshes_and_sheets_in_r²SCAN": {"equal_mean_free_paths": {"1e-10_m3_C": 0.072, "percent_of_the_largest_component": 0.5}, "equal_relaxation_times": {"1e-10_m3_C": 0.055, "percent_of_the_largest_component": 1.0}}}, "copper_calculated_likewise": {"Hall_coefficient_at_295_K_1e-10_m3_C": {"with_the_phonons'_scattering": {"r²SCAN": -0.399, "PBEsol": -0.389, "RPBE": -0.477}, "equal_mean_free_paths": {"r²SCAN": -0.357, "PBEsol": -0.358, "LAK": -0.35, "HSE06": -0.375}, "equal_relaxation_times": {"r²SCAN": -0.452, "PBEsol": -0.453, "LAK": -0.444, "HSE06": -0.472}}, "transverse_magnetoresistance_at_100_T_nm_percent": {"r²SCAN": 0.027, "PBEsol": 0.027, "LAK": 0.027, "HSE06": 0.028}}, "structure_in_r²SCAN": {"conventional_cell": {"lengths_A": [4.0733, 4.0733, 10.1802], "angles_deg": [90.0, 90.0, 90.0]}, "primitive_vectors_A": [[4.0733, 0.0, 0.0], [0.0, 4.0733, 0.0], [0.0, 0.0, 10.1802]], "fractional_sites": [["Cs", 0.0, 0.0, 0.0], ["Cu", 0.0, 0.5, 0.3508], ["Cu", 0.5, 0.0, 0.3508], ["Cu", 0.0, 0.5, 0.6492], ["Cu", 0.5, 0.0, 0.6492], ["Se", 0.0, 0.0, 0.5], ["Se", 0.5, 0.5, 0.2233], ["Se", 0.5, 0.5, 0.7767]]}, "notes_on_the_results": {"doubts": ["In HSE06 the program warned of a possible lower state, with a gap or unpaired spins, though true metals can get that warning too. None was searched for.", "In r²SCAN its ρλ differs 5.6-fold between directions, so a polycrystal's Hall coefficient can lie far from this mean."]}, "run_times": ["r²SCAN relaxation of the crystal, with a search for lower electronic states, in our DFT code (8 atoms): 62 s on 32 vCPUs (AMD EPYC).", "r²SCAN Fermi sheets at 295 K, with their orbits in a magnetic field, in our DFT code (8 atoms): 53 s on 16 vCPUs (AMD EPYC).", "r²SCAN Fermi sheets at 0 K, with their orbits in a magnetic field, in our DFT code, 2 runs (8 atoms): 17 to 27 s each on 16 vCPUs (Intel Xeon).", "PBEsol Fermi sheets at 295 K, with their orbits in a magnetic field, in our DFT code (8 atoms): 95 s on 16 vCPUs (Intel Xeon).", "LAK Fermi sheets at 295 K, with their orbits in a magnetic field, in our DFT code (8 atoms): 87 s on 16 vCPUs (Intel Xeon).", "HSE06 Fermi sheets at 295 K, with their orbits in a magnetic field, in our DFT code (8 atoms): 111 s on 16 vCPUs (Intel Xeon).", "r²SCAN with spin–orbit coupling Fermi sheets at 295 K, with their orbits in a magnetic field, in our DFT code (8 atoms): 143 s on 16 vCPUs (Intel Xeon)."]}